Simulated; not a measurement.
{"formula": "RbNaPbF6", "space_group": "P312", "property": "spin–orbit splittings at the band edges", "method": {"name": "r²SCAN with spin–orbit coupling", "program": "dft", "known_error": "In our tests on 11 semiconductors with no atom heavier than tellurium, r²SCAN's split-off energies were typically 5% under the measured ones (in Carrier and Wei, arXiv:cond-mat/0403409), while its gaps are usually too narrow, and its spin splittings have had only one test against measurement (Sakano et al., arXiv:1205.3005)."}, "notes": ["The bands, and so the gap, were made self-consistent with spin–orbit coupling, with no atom moved.", "Coordinates of k are in the reciprocal axes of the conventional cell.", "The remaining notes are on the crystal's structure and ground state.", "The gap of a halide in r²SCAN is typically 25 to 35% too narrow, by our tests."], "values": {"r²SCAN_gap_without_the_coupling_eV": 4.57, "r²SCAN_gap_with_the_coupling_eV": 4.58, "valence_top_at": "near k = (0.17, 0.17, 0.08)", "conduction_bottom_at": "Γ", "valence_spin_splitting_meV": 7, "conduction_spin_splitting_meV": 0, "conduction_spin_splitting_coefficient_α_eV_Å": "under 0.05"}, "structure": {"cell": {"a": 5.888, "c": 5.86}, "sites": [["Rb", "1a", 0, 0, 0], ["Na", "1d", "1/3", "2/3", 0.5], ["Pb", "1f", "2/3", "1/3", 0.5], ["F", "6l", 0.3877, 0.0281, 0.6979]], "relaxed_in": "r²SCAN", "starting_structure": "a calculated one from the Alexandria database"}, "ground_state": {"method": "r²SCAN", "program": "dft", "energy_above_hull_meV_per_atom": 20, "magnetic_order": "none"}, "notes_on_the_results": {"notes": ["Without the coupling, neither edge is a threefold level that lies clear of the other bands, so no split-off energy is given.", "Spins at the valence edge: the band's two branches lie 7.1 meV apart. The edge is a valley away from the k-points at which time reversal makes them meet, so it has no linear coefficient.", "Spins at the conduction edge: the band's two branches lie within 1 meV of each other. Near Γ they have no splitting that is linear in k, or one with a coefficient under 0.05 eV Å."]}, "run_times": {"this_property": ["r²SCAN+SOC single point with band energies (9 atoms, 4×4×4 k-mesh, with a search for the band edges over many further k-points): 14 s on 16 vCPUs (Intel Xeon)."]}}